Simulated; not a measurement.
{"formula": "Li2FeIn(P2O7)2", "space_group": "P1", "property": "band gap", "method": {"name": "HSE06, without phonons or spin–orbit coupling", "program": "dft", "known_error": "In our tests on 44 magnetic insulators of 3d metals, HSE06 missed the measured gap, mostly an edge of absorption, by 0.7 eV on average, and was usually too wide."}, "notes": ["Whether the gap is direct is judged in the zone of the magnetic cell, which is twice as large as the crystal's primitive cell and folds its bands.", "Excitations within a partly filled d shell can absorb light far below this gap.", "HSE06 with spin–orbit coupling isn't set up here for magnets.", "Spin–orbit coupling, which is left out, may change this gap.", "The remaining notes are on the crystal's structure and ground state.", "r²SCAN+U can choose the wrong magnetic order, or give one to a crystal that really has none."], "structure": {"cell": {"a": 4.874, "b": 7.03, "c": 8.287, "alpha": 90.28, "beta": 90.19, "gamma": 109.5}, "sites": [["Li", "1a", 0, 0, 0], ["Li", "1a", 0.3671, 0.336, 0.5079], ["Fe", "1a", 0.9698, 0.9428, 0.6437], ["In", "1a", 0.4057, 0.4104, 0.1442], ["P", "1a", 0.3891, 0.7561, 0.4381], ["P", "1a", 0.5877, 0.1963, 0.8224], ["P", "1a", 0.7828, 0.1421, 0.3272], ["P", "1a", 0.9809, 0.5967, 0.9214], ["O", "1a", 0.0476, 0.7952, 0.8321], ["O", "1a", 0.1188, 0.8077, 0.4735], ["O", "1a", 0.249, 0.5402, 0.9515], ["O", "1a", 0.3177, 0.5505, 0.3569], ["O", "1a", 0.3803, 0.1525, 0.6789], ["O", "1a", 0.428, 0.1731, 0.9827], ["O", "1a", 0.5762, 0.9119, 0.305], ["O", "1a", 0.5774, 0.7685, 0.5866], ["O", "1a", 0.5896, 0.2726, 0.3314], ["O", "1a", 0.7709, 0.4318, 0.8004], ["O", "1a", 0.801, 0.0808, 0.8207], ["O", "1a", 0.8197, 0.6061, 0.0767], ["O", "1a", 0.9489, 0.1577, 0.4855], ["O", "1a", 0.9804, 0.1786, 0.1806]], "relaxed_in": "r²SCAN+U (U = 2.5 eV on Fe)", "starting_structure": "a calculated one from the Materials Project"}, "values": {"band_gap_eV": 4.25, "gap_type": "direct", "least_direct_gap_eV": 4.25, "band_gap_with_spin_orbit_eV": null, "sizes_of_the_largest_moments_within_atomic_spheres_μB": {"Fe": 4.09}}, "ground_state": {"method": "r²SCAN+U", "program": "dft", "energy_above_hull_meV_per_atom": 0, "band_gap_eV": 3.09, "magnetic_order": "antiferromagnetic"}, "run_times": {"this_property": ["HSE06 single point with band energies (44 atoms, 12 k-points, bands at 8 k-points, spin-polarised): 4.8 min on 16 vCPUs (Intel Xeon)."]}}